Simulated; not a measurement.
{"formula": "Sr2MnRh4Ge3", "space_group": "P-4m2", "property": "plasma frequency and Fermi velocity", "method": {"name": "r²SCAN", "program": "The DFT code and BoltzTraP2 26.3.1", "known_error": "In our tests on 28 metals, its plasma frequencies missed the measured ones by 13% in the median and were mostly too high, most of all in the magnets Fe and FeSn, at 1.7 and 2.6 times the measured."}, "notes": ["BoltzTraP2 interpolated the bands from 147 irreducible k-points. The sums over the Fermi surface are at 300 K, without spin–orbit coupling. The plasma frequency is Drude's, unscreened. All electrons are taken to have one mean free path λ, which isn't calculated. Correlations that make electrons heavier are left out.", "These are the figures of the magnetic order that is given, and can change much with that order.", "The remaining notes are on the crystal's structure and ground state.", "r²SCAN can give a metal moments that are too large, or that the real one lacks, and can choose the wrong order."], "structure": {"cell": {"a": 4.25, "c": 10.351}, "sites": [["Sr", "2g", 0, 0.5, 0.2511], ["Mn", "1a", 0, 0, 0], ["Rh", "1c", 0.5, 0.5, 0.5], ["Rh", "1d", 0, 0, 0.5], ["Rh", "2g", 0, 0.5, 0.8691], ["Ge", "1b", 0.5, 0.5, 0], ["Ge", "2g", 0, 0.5, 0.6233]], "relaxed_in": "r²SCAN", "starting_structure": "a calculated one from the Alexandria database"}, "values": {"plasma_frequency_eV": 2.65, "rms_fermi_velocity_1e5_m_per_s": 3.74, "resistivity_times_mean_free_path_1e-16_ohm_m2": 28.3, "lowest_plasma_frequency_eV": 2.55, "highest_plasma_frequency_eV": 2.69, "resistivity_times_mean_free_path_along_best_axis_1e-16_ohm_m2": 27.7, "resistivity_times_mean_free_path_along_worst_axis_1e-16_ohm_m2": 29.7}, "ground_state": {"method": "r²SCAN", "program": "dft", "energy_above_hull_meV_per_atom": 12, "magnetic_order": "antiferromagnetic"}, "notes_on_the_results": {"notes": ["The plasma frequency is 2.69 eV in the ab plane and 2.55 along c, with a root mean square of 2.65. On their own k-mesh, these sums have 0.36 states per eV and atom at the Fermi level.", "The resistivity times λ is 27.7 × 10⁻¹⁶ Ω m² in the ab plane and 29.7 along c, with a harmonic mean of 28.3."]}, "run_times": {"this_property": ["r²SCAN single point with band energies, 5 runs (20 atoms, 256 k-points, spin-polarised): from 59 s (bands at 30 k-points) to 5.0 min (bands at 320 k-points) on 16 vCPUs (AMD EPYC), summing to 15 min.", "BoltzTraP2, band interpolation and Boltzmann transport, 3 runs (20 atoms, 14 bands): from 4 s (30 irreducible k-points) to 5 s (72 irreducible k-points) on 4 vCPUs (AMD EPYC), summing to 13 s.", "Together these used 3.9 vCPU-hours."]}}